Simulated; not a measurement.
{"material": "amorphous Ge₃₂P₁₂S₃₈Te₁₈", "nominal_atomic_percent": {"Ge": 32.0, "P": 12.0, "S": 38.0, "Te": 18.0}, "how_its_cells_were_made": "A learned potential (a NEP) cooled 6 melts of about 100 atoms (starting temperature 1200 K) at 0.7 K/ps, under 0.3 GPa, and another, PET-MAD, annealed them. VASP, in r²SCAN+rVV10 without spin, then relaxed each glass's atoms and volume at 0 K. The melts were cooled under a load, which was chosen to bring six trial glasses near their measured densities. So fast a quench leaves more disorder than a real glass has, and the composition may really crystallise or unmix.", "cells": 6, "density": {"method": "The volume that VASP's r²SCAN+rVV10 gave after the learned potential's quench.", "known_error": "It was about 4% under the measured density in 32 chalcogenide glasses and films.", "g_per_cm3": 3.76}, "thermal_conductivity": {"method": "Calculated by the harmonic theory of Allen and Feldman, in r²SCAN+rVV10 without spin, by our plane-wave PAW DFT code. That relaxed each cell's atoms again at its volume, to 0.003 eV/Å, and found its force constants by perturbation theory, at 300 eV and Γ. They were interpolated to 4×4×4 wavevectors, with the long-ranged forces of the Born charges. Those forces are left out in cell 4, and the levels there are smeared by 0.05 eV. A mode's diffusivity sums its couplings to the others by the heat flux, and we gave that sum's delta function a Gaussian's standard deviation of 0.51 to 0.53 meV, which is four spacings of the lower half of the modes. The modes have Bose–Einstein statistics, and the structure is frozen at every temperature. Anharmonicity, the long free paths of sound waves, any electrons' heat and a film's interfaces are left out.", "known_error": "It usually reads low, and it failed its check on changes. For about 35 chalcogenide glasses and films at room temperature, it gave a median of about 0.75 of the measured value, and 0.6 to 1.15 for eight in ten. Most bulk selenides read about 0.7, as did Ge₂Sb₂Te₅, the best-measured film, while one laboratory's films and two Te-rich glasses mostly read high. It followed the changes among bulk Ge–Ga–Se glasses, but among like tellurides it did worse than assuming none. Other temperatures are unchecked, and many such glasses soften or crystallise below 600 K.", "numerical_tests": "In tests on about ten chalcogenide cells, another k-point moved the value at 300 K by up to 4%, and the recommended 500 eV by about 1% at most. Leaving out the Born charges' forces lowered it by 2 to 6%. VASP's force constants, with our own sum, gave 7% more in one cell. Twice the atoms moved GeSe₂'s by −1 ± 3%.", "at_300_k_w_per_m_k": 0.177, "its_standard_error_over_the_cells": 0.004, "by_cell_at_300_k_w_per_m_k": {"1": 0.165, "2": 0.176, "3": 0.169, "4": 0.172, "5": 0.189, "6": 0.192}, "thermal_diffusivity_at_300_k_mm2_per_s": 0.129, "by_temperature_w_per_m_k": {"100 K": 0.152, "150 K": 0.165, "200 K": 0.172, "250 K": 0.175, "300 K": 0.177, "400 K": 0.179, "500 K": 0.18, "600 K": 0.181}, "notes_on_the_results": {"cautions": ["Cell 4: Its response to a field was very uneven, or off by over 10% by the program's estimate, so it was run again without the field."]}}, "minimum_thermal_conductivity": {"method": "Cahill and Pohl's formula, for comparison, with the speeds of sound from Voigt's averages of VASP's r²SCAN+rVV10 elastic constants. For those a learned potential proposed how the ions follow a strain.", "known_error": "It reads high. For about 35 chalcogenides, the value at 300 K was a median 1.3 times the measured one, and 1.1 to 2.1 for eight in ten. Such cells' Young's moduli average about 14% under the measured ones, so the speeds are probably a little low.", "longitudinal_and_transverse_speeds_km_per_s": [2.87, 1.62], "at_300_k_w_per_m_k": 0.37, "at_high_temperature_w_per_m_k": 0.37}, "thermodynamics": {"method": "Our harmonic sums over the same r²SCAN+rVV10 modes of our DFT code, at constant volume.", "known_error": "They weren't checked against measurements. They leave out anharmonicity, expansion, the glass transition and the configurational entropy.", "heat_capacity_j_per_g_k": {"100 K": 0.234, "150 K": 0.294, "200 K": 0.33, "250 K": 0.351, "300 K": 0.365, "400 K": 0.38, "500 K": 0.387, "600 K": 0.391}, "vibrational_entropy_at_300_k_j_per_k_and_mole_of_atoms": 34.8, "zero_point_energy_mev_per_atom": 36.2}, "vibrations": {"method": "Our sums over the same harmonic r²SCAN+rVV10 modes and Allen–Feldman diffusivities of our DFT code, with the cells pooled. A participation ratio is 1 where all atoms share a mode's energy equally.", "known_error": "They weren't checked against measurements. In four cells of various glasses, VASP's wavenumbers agreed within about 5 cm⁻¹ (root mean square). So small a cell describes the lowest band poorly, and overstates a localised mode's participation ratio.", "columns": ["per cent of the modes", "their mean diffusivity in mm²/s", "per cent of the conductivity at 300 K", "their mean participation ratio at Γ", "per cent of the infrared intensity at Γ, by the Born charges of cells 1, 2, 3, 5 and 6"], "by_wavenumber_per_cm": {"0 to 50": [11.0, 0.361, 33.7, 0.29, 1.1], "50 to 100": [19.4, 0.212, 34.7, 0.39, 3.3], "100 to 150": [17.4, 0.127, 18.3, 0.36, 8.9], "150 to 200": [12.8, 0.065, 6.7, 0.24, 8.1], "200 to 250": [7.0, 0.025, 1.4, 0.11, 7.8], "250 to 300": [4.9, 0.017, 0.6, 0.06, 10.1], "300 to 350": [9.5, 0.027, 1.8, 0.1, 22.5], "350 to 400": [10.8, 0.034, 2.4, 0.12, 25.4], "400 to 450": [4.8, 0.013, 0.4, 0.06, 7.8], "450 to 500": [2.0, 0.004, 0.0, 0.03, 3.3], "500 to 550": [0.4, 0.004, 0.0, 0.03, 1.4], "550 to 600": [0.1, 0.001, 0.0, 0.02, 0.3]}}, "dielectric_response": {"method": "Perturbation theory in r²SCAN+rVV10 by our DFT code, on one shifted k-point, with the ions' part from the harmonic modes at Γ. One soft mode can dominate that part in a cell, so these are medians over cells 1, 2, 3, 5 and 6.", "known_error": "These weren't checked against measurements, and defect levels in a quenched cell's gap can inflate them. In 99 chalcogenide cells the electronic constant was a median 6% above that of a method in VASP, and the static one 9%. In cells 1, 2, 3, 5 and 6, the program warned that the k-points may be too few for this response.", "electronic_dielectric_constant": 8.92, "static_dielectric_constant": 13.6, "mean_born_charges_e": {"Ge": 2.29, "P": 0.45, "S": -1.71, "Te": -0.74}}, "run_times": ["r²SCAN+rVV10 relaxation, perturbation theory with a field and Allen–Feldman sums in our DFT code, 6 runs (100 atoms): 634 to 810 s each on 16 vCPUs (AMD EPYC).", "r²SCAN+rVV10 relaxation, perturbation theory and Allen–Feldman sums in our DFT code (100 atoms): 513 s on 16 vCPUs (AMD EPYC)."]}